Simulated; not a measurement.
{"formula": "Ru2Rh6Pt", "space_group": "C2/m", "property": "relaxed structure and formation energy", "method": {"name": "r²SCAN", "program": "dft", "known_error": "On alloys and other crystals with few anions or none in our tests, it missed measured formation enthalpies by 0.05 eV per atom and volumes by 1.5% on average. Its competing phases and elements may have used any of our builds. Put on one zero, their energies agreed within 0.13 meV per atom in nine of ten, but about one magnetic run in fifty ended in another state."}, "notes": ["A learned potential took the relaxation's first steps, and DFT finished it. No distortion of lower symmetry was looked for, except any that an order of spins or orbitals brings, so the crystal may be unstable against one.", "The values with spin–orbit coupling rest on a further run, with no atom moved. All the others leave it out.", "The hull is built from a list of measured and predicted phases of these elements, in the same method. Most of those were relaxed by a learned potential and then loosely by DFT, which in a few left the potential's cell as it was.", "In our tests the cohesive energies of 22 transition metals missed by 0.4 eV per atom on average, and a compound carries its elements' errors in proportion.", "The states at the Fermi level are averaged over about 0.1 eV.", "A label such as Rh1 counts that element's sites, in the structure's order.", "The formation energy is relative to hcp Ru, fcc Rh and fcc Pt.", "Our list of phases has no other structure of this formula, so none was compared."], "values": {"formation_energy_eV_per_atom": 0.003, "energy_above_hull_meV_per_atom": 23, "cohesive_energy_eV_per_atom": 5.65, "band_gap_eV": 0.0, "states_at_fermi_level_per_eV_per_atom": 1.07, "unenhanced_sommerfeld_coefficient_mJ_per_K2_per_mol_of_atoms": 2.53, "density_g_per_cm3": 13.54, "volume_Å3_per_atom": 13.83, "magnetic_order": "none", "formation_energy_with_spin_orbit_eV_per_atom": 0.002, "band_gap_with_spin_orbit_eV": 0.0, "states_at_fermi_level_with_spin_orbit_per_eV_per_atom": 1.08, "dimensions_of_bonding": 3, "is_polar": false, "nearest_neighbours_Å": {"Ru–Rh": 2.65, "Rh–Pt": 2.69}, "neighbours": {"Ru": "10 Rh at 2.65 to 2.74 Å and 2 Pt at 2.72 Å [cuboctahedron]", "Rh1": "3 Ru (1 at 2.66 and 2 at 2.70 Å), 8 Rh at 2.68 to 2.71 Å and 1 Pt at 2.70 Å [cuboctahedron]", "Rh2": "3 Ru (1 at 2.65 and 2 at 2.66 Å) and 9 Rh at 2.65 to 2.75 Å [cuboctahedron]", "Rh3": "4 Ru (2 at 2.69, 1 at 2.73 and 1 at 2.74 Å), 5 Rh (4 at 2.69 and 1 at 2.71 Å) and 3 Pt (1 at 2.69 and 2 at 2.70 Å) [cuboctahedron]", "Pt": "8 Rh (2 at 2.69 and 6 at 2.70 Å) and 4 Ru at 2.72 Å [cuboctahedron]"}, "shortest_distances_of_other_pairs_Å": {"Ru–Ru": 3.8, "Pt–Pt": 3.8}, "lowest_mixture_of_other_formulas": [{"formula": "RuRh2Pt", "space_group": "P4/mmm", "share_of_atoms": 0.444, "formation_energy_eV_per_atom": -0.04, "structure_is_from": "our own calculations"}, {"formula": "RuRh8", "space_group": "I4/mmm", "share_of_atoms": 0.429, "formation_energy_eV_per_atom": -0.002, "structure_is_from": "Alexandria"}, {"formula": "RuRh", "space_group": "P-3m1", "share_of_atoms": 0.127, "formation_energy_eV_per_atom": -0.008, "structure_is_from": "Alexandria"}], "energy_above_that_mixture_meV_per_atom": 23}, "structure": {"cell": {"a": 8.535, "b": 3.805, "c": 8.081, "beta": 108.47}, "sites": [["Ru", "4i", 0.3294, 0, 0.7731], ["Rh", "4i", 0.0012, 0, 0.6668], ["Rh", "4i", 0.3303, 0, 0.4459], ["Rh", "4i", 0.3327, 0, 0.1118], ["Pt", "2a", 0, 0, 0]], "relaxed_in": "r²SCAN", "before_relaxation": {"source": "a calculated one from the Alexandria database", "space_group": "C2/m", "cell": {"a": 8.629, "b": 3.842, "c": 8.166, "beta": 108.51}, "sites": [["Ru", "4i", 0.3298, 0, 0.7736], ["Rh", "4i", 0.0012, 0, 0.6671], ["Rh", "4i", 0.3305, 0, 0.4458], ["Rh", "4i", 0.3329, 0, 0.1118], ["Pt", "2a", 0, 0, 0]]}}, "notes_on_the_results": {"notes": ["No lower state came from starting with parallel or opposed spins."]}, "run_times": {"relaxation_and_ground_state": ["The learned potential PET-MAD, first guess at the structure, which DFT may not use (9 atoms): 15 s on 4 vCPUs (AMD EPYC).", "r²SCAN single point, 4 runs (9 atoms): from 12 s (288 k-points, light settings) to 15 s (72 k-points, spin-polarised) on 4 vCPUs (AMD EPYC), summing to 53 s.", "r²SCAN single point, 18 runs: from 7 s (9 atoms, 288 k-points, spin-polarised, light settings) to 32 s (18 atoms, 150 k-points, spin-polarised, light settings) on 16 vCPUs (AMD EPYC), summing to 4.0 min.", "r²SCAN relaxation, 2 runs (9 atoms, 4 steps): 12 s (300 k-points) and 18 s (735 k-points) on 16 vCPUs (AMD EPYC).", "r²SCAN single point with band energies (9 atoms, 400 k-points, bands at 482 k-points): 13 s on 16 vCPUs (AMD EPYC).", "r²SCAN single point with density of states (9 atoms, 144 k-points, 1,152-point k-mesh for the density of states): 15 s on 16 vCPUs (AMD EPYC).", "r²SCAN+SOC single point with density of states (9 atoms, 144 k-points, 1,152-point k-mesh for the density of states): 43 s on 16 vCPUs (AMD EPYC).", "Together these used 95 vCPU-minutes."]}}